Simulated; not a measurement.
{"material": "amorphous SiO₂/largely crystalline HfO₂ with an oxide layer of 75% In and 25% Ho", "family": "dipole layers between amorphous silica and largely crystalline hafnia", "design": {"dopant": "Ho", "codopant": "In", "share": 75}, "added_cations_1e14_per_cm2": {"Ho": 1.81, "In": 5.44}, "method": "Learned potentials made this structure. NEP89 quenched the two films, and PET-MAD relaxed them, and then, with every mass set to 25 u, melted the middle of the stack at 5000 K, held it at 3200 K for 4.5 ps, cooled it to 1400 K in 9 ps and then to 100 K, and relaxed it. r²SCAN in our DFT code at 500 eV (PAW, Γ point, dipole correction) then relaxed it for up to 12 steps, towards 0.12 eV/Å. Atoms tagged 0 stayed where the potentials put them, and those tagged 2 moved as one body. The undoped stacks' and crystalline oxides' values were calculated beforehand in our DFT code, with the same PAW files. A threshold shift is the vacuum step of a blank, which is the same stack with a layer of HfO₂, less this stack's. The learned potential is poor for open 4f shells, so it melted Y in place of Ho, and only the DFT relaxation tells the two apart. There Ho is trivalent, with its 4f electrons held in the core, so their levels are left out of the gap.", "check_against_measurements": "This method missed its check: for six elements, differences between mean shifts were 0.32 V off, where 0.25 was allowed and predicting no change gives 0.44. That supports a large change's direction, and not its size. The other quantities are unchecked. No measured shift was compared for Ho. No measured shift was compared for In.", "limits": "There is no silicon channel, gate metal or fixed charge, and the layer was put at the interface by hand. The potentials have no explicit long-range electrostatics. PET-MAD's energies favour large dipoles more than r²SCAN's do, so it probably exaggerates differences between layers. The slab's free faces can set its gap. The melt's height is fixed by an assumed volume for each oxide, which the added thickness mostly repeats.", "note": "This is one small glass. Its step scatters from glass to glass by 0.6 to 1.2 V, depending on the layer, so only the mean of many is a prediction. A state's shares are as our DFT code divides it among the atoms, and another division would give other shares.", "caution": "Some of these results are doubtful; see the notes after them.", "zero_of_the_shifts": "The blank only adds HfO₂ to HfO₂, which should shift nothing, yet its vacuum step lies 0.26 ± 0.05 V from that of the stack with no layer, for an unknown cause. So the zero of these shifts is unsure by about that much, and those from the blank were mostly more negative than the measured ones. This layer's mean shift is negative from the blank and positive from the stack with no layer, so the calculation doesn't show which way it moves a threshold.", "threshold_shift_of_all_cells_V": {"mean": -0.193, "standard_error": 0.067, "cells": 126, "mean_from_the_stack_with_no_layer": 0.059}, "r2SCAN": {"vacuum_step_hafnia_less_silica_eV": -0.462, "slab_gap_eV": 2.75, "highest_filled_state_shares": {"Si": 0.0, "O": 0.95, "Hf": 0.05, "In": 0.0, "Ho": 0.0}, "lowest_empty_state_shares": {"Si": 0.01, "O": 0.56, "Hf": 0.06, "In": 0.35, "Ho": 0.02}, "threshold_shift_V": -1.621, "largest_force_left_eV_per_angstrom": 0.108, "dopants": {"Ho": {"effective_coordination_number": 5.13, "oxygen_bond_angstrom": 2.245, "share_of_its_oxygens_on_Si": 0.4, "share_of_its_oxygens_on_Hf": 0.6}, "In": {"effective_coordination_number": 4.55, "oxygen_bond_angstrom": 2.124, "share_of_its_oxygens_on_Si": 0.14, "share_of_its_oxygens_on_Hf": 0.86}}, "Si_O_Si_bridges": 44, "oxygens_on_one_Si": 8, "O_O_bonds": 0}, "structure_from_the_learned_potentials": {"cell_angstrom": [10.5, 10.5, 29.0], "elements": "Si Si Si O O Si O Si O O O O O Si O Si O Si O O O Si O O Si O O O O O Si Si Si O Si Si O Si O O O O Si O Si O O O O O Si Si O O O Si Si O O O Si O O Si O O O O O O O O Hf O O O Hf O O O O O O O O O O O Hf Hf O O O O Hf O Hf Hf Hf Hf Hf O O O O Hf O Hf O Hf Hf O O O O Hf O O Hf O Hf Hf Hf O O Hf Hf O Hf Hf O O O O Hf O O O O O O O O O In O O Ho In O O O O O In O In Ho In O In O O O", "tags": "10000010011110101010001000001111110011000001101000111111111011110110100012221221221222211111122111212121121212221121112221122111221221211122122111111111111111111111", "positions_angstrom": [[4.653, 6.918, 11.865], [4.351, 6.326, 8.796], [2.448, 8.462, 7.947], [2.838, 4.144, 6.107], [7.627, 9.33, 5.249], [5.653, 1.527, 7.696], [4.812, 1.034, 9.023], [7.677, 0.293, 5.943], [6.146, 0.677, 6.377], [2.081, 1.745, 8.67], [8.361, 7.317, 12.249], [4.089, 6.376, 10.416], [3.453, 7.34, 12.83], [7.079, 5.138, 6.049], [7.688, 9.631, 11.109], [1.261, 4.443, 6.357], [2.823, 3.683, 10.055], [0.442, 7.311, 6.298], [4.802, 7.956, 15.511], [1.574, 8.473, 6.563], [0.241, 3.421, 5.555], [9.214, 2.897, 5.872], [9.393, 4.892, 11.818], [8.537, 1.519, 5.213], [8.112, 7.9, 5.879], [5.745, 7.101, 8.637], [7.882, 7.853, 7.5], [10.353, 6.924, 7.748], [0.292, 3.271, 10.205], [10.097, 0.119, 11.626], [0.028, 7.736, 9.183], [9.076, 10.17, 10.452], [8.999, 6.312, 11.144], [10.394, 6.764, 10.464], [7.291, 6.694, 8.489], [4.309, 4.074, 6.785], [1.83, 10.144, 13.166], [7.228, 8.512, 12.2], [3.362, 9.729, 8.295], [4.557, 2.524, 7.098], [8.149, 4.062, 5.488], [8.451, 0.153, 7.361], [8.473, 1.536, 8.23], [9.556, 9.004, 9.451], [3.228, 0.608, 9.143], [7.405, 5.312, 7.641], [1.498, 8.352, 9.236], [3.285, 7.091, 7.861], [7.002, 2.208, 8.299], [9.685, 7.836, 5.445], [5.086, 4.489, 13.431], [0.133, 3.837, 11.738], [7.934, 6.361, 9.92], [2.461, 1.995, 12.194], [10.005, 8.927, 15.362], [9.51, 1.221, 12.7], [2.844, 0.424, 12.203], [8.907, 1.078, 9.682], [3.119, 10.444, 15.895], [4.376, 4.826, 8.22], [2.857, 3.466, 11.666], [5.76, 8.096, 11.662], [4.421, 3.547, 12.191], [1.522, 3.273, 9.126], [0.984, 4.418, 7.976], [2.902, 0.071, 10.634], [5.598, 5.788, 12.626], [9.368, 2.627, 7.47], [6.277, 3.544, 13.992], [7.318, 6.586, 5.315], [1.026, 5.926, 5.719], [5.529, 4.662, 5.86], [0.916, 9.963, 19.623], [3.673, 6.483, 21.965], [6.161, 1.237, 23.724], [3.674, 9.983, 21.966], [6.143, 2.771, 19.578], [6.203, 6.484, 21.767], [0.956, 6.479, 21.788], [7.685, 6.096, 18.533], [6.16, 4.735, 23.721], [3.361, 1.229, 23.785], [1.008, 5.326, 15.003], [8.6, 8.231, 23.787], [0.915, 4.73, 23.744], [6.16, 8.24, 23.717], [8.93, 2.976, 21.973], [10.131, 6.557, 17.685], [0.761, 3.471, 16.021], [8.178, 10.003, 15.301], [4.865, 8.263, 20.224], [4.91, 6.907, 18.082], [8.002, 1.586, 12.346], [6.202, 9.99, 21.763], [2.212, 6.48, 23.368], [2.764, 4.228, 19.232], [3.924, 4.691, 17.648], [9.224, 4.791, 18.275], [10.048, 1.228, 22.267], [9.05, 1.377, 18.433], [7.453, 9.981, 23.352], [7.226, 8.478, 19.427], [0.957, 9.981, 21.787], [9.182, 4.142, 16.269], [6.315, 0.817, 14.902], [2.212, 2.979, 23.367], [4.912, 1.26, 20.141], [10.045, 4.728, 22.27], [2.124, 8.88, 18.506], [7.453, 6.481, 23.354], [2.212, 9.98, 23.368], [8.93, 9.979, 21.971], [10.212, 8.421, 20.158], [5.146, 2.664, 17.76], [6.205, 2.979, 21.765], [1.282, 3.058, 19.701], [7.827, 3.231, 18.452], [9.971, 10.091, 18.129], [7.453, 2.978, 23.354], [3.36, 8.23, 23.784], [4.792, 4.733, 22.248], [3.443, 8.265, 17.228], [6.115, 6.695, 19.686], [0.957, 2.975, 21.785], [3.676, 2.982, 21.969], [1.116, 10.211, 14.978], [5.854, 9.952, 19.601], [10.194, 4.474, 20.021], [4.79, 8.234, 22.246], [4.793, 1.233, 22.247], [2.118, 1.24, 19.053], [0.916, 8.232, 23.745], [8.599, 4.728, 23.785], [4.749, 9.898, 17.906], [10.046, 8.231, 22.27], [8.288, 1.101, 16.571], [10.275, 1.299, 20.127], [2.914, 6.228, 16.836], [0.917, 1.232, 23.744], [8.603, 1.227, 23.786], [1.995, 8.234, 15.529], [8.93, 6.48, 21.975], [3.359, 4.732, 23.782], [0.92, 1.625, 15.495], [6.38, 6.871, 16.498], [5.876, 4.902, 16.562], [9.607, 0.454, 14.12], [7.038, 3.053, 16.134], [3.533, 1.26, 17.528], [5.411, 4.696, 19.855], [7.35, 0.924, 19.377], [10.32, 2.626, 12.761], [3.944, 4.726, 14.492], [0.099, 2.98, 17.972], [0.263, 7.051, 15.851], [7.108, 9.141, 13.695], [4.83, 9.824, 14.692], [6.044, 1.685, 12.852], [8.998, 8.149, 18.472], [1.621, 4.41, 12.195], [2.893, 6.448, 14.612], [2.671, 3.34, 16.732], [7.72, 8.425, 16.553], [4.346, 0.231, 12.844]]}, "structure_after_r2SCAN": {"cell_angstrom": [10.5, 10.5, 29.0], "elements": "Si Si Si O O Si O Si O O O O O Si O Si O Si O O O Si O O Si O O O O O Si Si Si O Si Si O Si O O O O Si O Si O O O O O Si Si O O O Si Si O O O Si O O Si O O O O O O O O Hf O O O Hf O O O O O O O O O O O Hf Hf O O O O Hf O Hf Hf Hf Hf Hf O O O O Hf O Hf O Hf Hf O O O O Hf O O Hf O Hf Hf Hf O O Hf Hf O Hf Hf O O O O Hf O O O O O O O O O In O O Ho In O O O O O In O In Ho In O In O O O", "tags": "10000010011110101010001000001111110011000001101000111111111011110110100012221221221222211111122111212121121212221121112221122111221221211122122111111111111111111111", "positions_angstrom": [[4.566, 6.989, 11.851], [4.351, 6.326, 8.796], [2.448, 8.462, 7.947], [2.838, 4.144, 6.107], [7.627, 9.33, 5.249], [5.653, 1.527, 7.696], [4.799, 1.036, 9.014], [7.677, 0.293, 5.943], [6.146, 0.677, 6.377], [2.066, 1.754, 8.656], [8.281, 7.351, 12.255], [4.057, 6.395, 10.401], [3.326, 7.409, 12.762], [7.079, 5.138, 6.049], [7.65, 9.591, 10.997], [1.261, 4.443, 6.357], [2.774, 3.721, 10.037], [0.442, 7.311, 6.298], [4.558, 8.112, 15.464], [1.574, 8.473, 6.563], [0.241, 3.421, 5.555], [9.214, 2.897, 5.872], [9.316, 4.917, 11.786], [8.537, 1.519, 5.213], [8.112, 7.9, 5.879], [5.745, 7.101, 8.637], [7.882, 7.853, 7.5], [10.353, 6.924, 7.748], [0.241, 3.279, 10.167], [9.998, 0.117, 11.646], [0.03, 7.744, 9.187], [9.05, 10.164, 10.422], [8.95, 6.359, 11.159], [10.352, 6.819, 10.494], [7.291, 6.694, 8.489], [4.309, 4.074, 6.785], [1.716, 10.24, 13.162], [7.16, 8.572, 12.171], [3.362, 9.729, 8.295], [4.557, 2.524, 7.098], [8.149, 4.062, 5.488], [8.451, 0.153, 7.361], [8.473, 1.536, 8.23], [9.591, 9.042, 9.402], [3.213, 0.614, 9.136], [7.405, 5.312, 7.641], [1.514, 8.324, 9.241], [3.285, 7.091, 7.861], [7.002, 2.208, 8.299], [9.685, 7.836, 5.445], [4.924, 4.572, 13.43], [0.048, 3.86, 11.691], [7.916, 6.38, 9.917], [2.342, 2.05, 12.133], [9.81, 9.095, 15.42], [9.358, 1.262, 12.645], [2.74, 0.485, 12.184], [8.926, 1.086, 9.669], [2.876, 10.61, 15.883], [4.376, 4.826, 8.22], [2.767, 3.519, 11.647], [5.687, 8.149, 11.648], [4.316, 3.608, 12.183], [1.493, 3.272, 9.117], [0.984, 4.418, 7.976], [2.851, 0.096, 10.62], [5.483, 5.861, 12.643], [9.368, 2.627, 7.47], [6.107, 3.632, 14.01], [7.318, 6.586, 5.315], [1.026, 5.926, 5.719], [5.529, 4.662, 5.86], [0.618, 10.184, 19.566], [3.343, 6.71, 21.899], [5.83, 1.464, 23.658], [3.343, 10.21, 21.9], [5.859, 2.978, 19.525], [5.873, 6.71, 21.701], [0.626, 6.706, 21.722], [7.411, 6.315, 18.477], [5.83, 4.962, 23.655], [3.031, 1.456, 23.719], [0.793, 5.463, 14.94], [8.27, 8.458, 23.721], [0.585, 4.957, 23.678], [5.83, 8.467, 23.651], [8.6, 3.203, 21.907], [9.861, 6.758, 17.629], [0.536, 3.62, 15.986], [7.99, 10.179, 15.282], [4.567, 8.484, 20.15], [4.641, 7.1, 18.027], [7.853, 1.604, 12.254], [5.872, 10.217, 21.697], [1.882, 6.707, 23.302], [2.46, 4.459, 19.188], [3.685, 4.892, 17.656], [8.951, 5.008, 18.208], [9.718, 1.455, 22.201], [8.768, 1.605, 18.376], [7.123, 10.208, 23.286], [6.952, 8.686, 19.387], [0.627, 10.208, 21.721], [8.902, 4.338, 16.218], [6.137, 0.917, 14.87], [1.882, 3.206, 23.301], [4.613, 1.474, 20.064], [9.715, 4.955, 22.204], [1.826, 9.124, 18.403], [7.123, 6.708, 23.288], [1.882, 10.207, 23.302], [8.599, 10.206, 21.905], [9.922, 8.645, 20.091], [4.887, 2.878, 17.702], [5.875, 3.206, 21.699], [0.984, 3.284, 19.66], [7.546, 3.461, 18.413], [9.681, 10.324, 18.08], [7.123, 3.204, 23.288], [3.03, 8.457, 23.718], [4.461, 4.96, 22.182], [3.171, 8.451, 17.186], [5.832, 6.92, 19.634], [0.627, 3.202, 21.719], [3.346, 3.209, 21.903], [0.927, 10.351, 14.952], [5.584, 10.162, 19.55], [9.895, 4.686, 19.96], [4.46, 8.461, 22.18], [4.462, 1.46, 22.181], [1.824, 1.459, 19.021], [0.586, 8.459, 23.679], [8.269, 4.954, 23.719], [4.493, 10.094, 17.838], [9.716, 8.458, 22.204], [8.078, 1.348, 16.494], [9.975, 1.523, 20.066], [2.666, 6.397, 16.775], [0.586, 1.459, 23.678], [8.272, 1.454, 23.72], [1.788, 8.38, 15.46], [8.6, 6.707, 21.909], [3.029, 4.959, 23.716], [0.724, 1.778, 15.473], [6.148, 7.055, 16.466], [5.624, 5.097, 16.502], [9.452, 0.564, 14.092], [6.825, 3.284, 16.133], [3.262, 1.459, 17.52], [5.104, 4.908, 19.733], [7.058, 1.146, 19.298], [10.197, 2.648, 12.689], [3.725, 4.82, 14.423], [-0.174, 3.199, 17.918], [0.056, 7.184, 15.797], [7.059, 9.272, 13.625], [4.604, 10.004, 14.737], [5.924, 1.785, 12.874], [8.727, 8.368, 18.399], [1.519, 4.452, 12.158], [2.724, 6.586, 14.57], [2.425, 3.525, 16.714], [7.438, 8.655, 16.532], [4.233, 0.338, 12.837]]}, "notes_on_the_results": {"known_limit": "Where our DFT code holds a lanthanide's 4f shell in the core, it uses pslibrary's PAW files with an added f projector. That projector was set by agreement with VASP, so a repeat in VASP isn't wholly independent. "}, "run_times": ["melt and quench of 2 cells with the learned potential PET-MAD, 64 runs (164 atoms): 1,989 to 6,169 s each on 4 vCPUs (AMD EPYC, Intel Xeon).", "r²SCAN relaxation in our DFT code, 128 runs (164 atoms): 141 to 1,187 s each on 16 vCPUs (AMD EPYC, Intel Xeon).", "HSE06 single point in our DFT code, 4 runs (164 atoms): 423 to 1,317 s each on 16 vCPUs (AMD EPYC, Intel Xeon)."]}